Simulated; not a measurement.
{"formula": "FeIn2TeSe3", "space_group": "P1", "property": "lattice thermal conductivity", "of": {"temperature_K": 300}, "method": {"name": "the phonons' Boltzmann equation with three-phonon, four-phonon and isotope scattering but none by spins, and wave-like tunnelling between branches, on forces from r²SCAN+rVV10", "program": "The DFT code, phono3py 4.13 and FourPhonon 1.3, with our own scripts for the force constants", "known_error": "In our test of r²SCAN near 300 K on 44 crystals that are bonded in three dimensions, it lay typically 13% above single crystals' measured values and 50% above polycrystals', and one in ten was off by a factor of 2. None of those was a metal or a magnet, or held hydrogen."}, "notes": ["Te and Se are ordered here on sites with like surroundings, over which a real sample may mix them at random. The conductivity is the ordered model's. Scattering by disorder is left out, so the disordered alloy's may be several times lower, above all where it mixes unlike masses.", "The conductivity is a mean over directions, for the perfect lattice as it is at 0 K, whether or not that survives to this temperature.", "The force constants were fitted to the forces in 142 randomly displaced supercells, with Born charges found by perturbation theory with PBEsol+U, on the crystal as relaxed in that, with a U of 3.5 eV on Fe.", "The forces are those of the antiferromagnetic state that was calculated, at 0 K. Heat that the spins carry is left out, and so is their scattering of phonons. That scattering would lower the lattice's part, above all where the spins are disordered. In our test at 300 K, MnF₂, MnO and MnTe, and NiO and Fe₂O₃ with a U, came out at 0.7 to 1.4 times their measured conductivities, but Cr₂O₃ at 3.4 times.", "The strongest bonds set the cubic forces' share, which says little of a loosely held atom.", "The carriers' medians are weighted by the heat that each mode carries, and that of the free path needn't be the product of the other two. These medians follow whichever modes still carry the heat, so more scattering can raise them.", "Branches are counted from the lowest at each wavevector.", "The phonons' mesh has 1,859 wavevectors, and a listed mode's share of the heat is that of all its equivalent wavevectors together. The modes nearest Γ also stand for the longer waves that the mesh misses, so their shares, and those of the lowest frequencies, depend on the mesh.", "Tunnelling between branches is in the conductivity, and is left out of the shares of the heat and of the medians.", "The grains' walls are taken to scatter every phonon. The values by axis within one grain include tunnelling.", "An element's sites are numbered in the order in which the structure lists them.", "The heat capacity and the diffusivity too are the vibrations' alone.", "Wavevectors q are in the reciprocal axes of the conventional cell.", "The values leave out spin–orbit coupling.", "The remaining notes are on the crystal's structure and ground state.", "Without a U, the gap in r²SCAN+rVV10 of a compound with moments on an open d shell can be several times too narrow.", "r²SCAN+rVV10 can choose the wrong magnetic order, or give one to a crystal that really has none."], "structure": {"cell": {"a": 5.847, "b": 5.906, "c": 7.069, "alpha": 113.87, "beta": 113.42, "gamma": 90.78}, "sites": [["Fe", "1a", 0, 0, 0], ["In", "1a", 0.5098, 0.477, 0.9864], ["In", "1a", 0.7405, 0.2202, 0.4761], ["Te", "1a", 0.1338, 0.6439, 0.7159], ["Se", "1a", 0.3543, 0.3721, 0.2472], ["Se", "1a", 0.6225, 0.0757, 0.7346], ["Se", "1a", 0.9102, 0.8516, 0.2459]], "relaxed_in": "r²SCAN+rVV10", "starting_structure": "a calculated one from the Open Quantum Materials Database"}, "values": {"conductivity_W_per_m_K": 3.2, "conductivity_by_axis_W_per_m_K": {"a": 2.9, "b": 3.0, "c": 3.8}, "principal_conductivities_W_per_m_K": [2.8, 3.0, 3.8], "isotopically_pure_conductivity_W_per_m_K": 3.2, "conductivity_in_100_nm_grains_W_per_m_K": 1.9, "conductivity_by_axis_within_one_100_nm_grain_W_per_m_K": {"a": 1.8, "b": 1.9, "c": 2.2}, "frequency_below_which_heat_is_carried_in_100_nm_grains_cm-1": {"50%": 35, "90%": 65}, "percent_of_heat_by_the_lowest_three_branches_in_100_nm_grains": 79, "lattice_thermal_diffusivity_mm2_per_s": 2.3, "isochoric_heat_capacity_MJ_per_m3_K": 1.39, "heat_carriers": {"median_free_path_nm": 57, "median_speed_km_per_s": 1.8, "median_lifetime_ps": 31, "percent_of_heat_capacity_that_carries_half_the_heat": 1.2}, "frequency_below_which_heat_is_carried_cm-1": {"50%": 30, "90%": 56}, "percent_of_heat_by_frequency_cm-1": {"0 to 10": 4, "10 to 20": 23, "20 to 30": 22, "30 to 40": 25, "40 to 50": 12, "50 to 60": 5, "60 to 70": 4, "over 70": 5}, "percent_of_heat_by_branch": {"1": 29, "2": 32, "3": 26, "4": 3, "5": 3, "6": 2, "7 to 21": 5}, "modes_that_carry_the_most_heat": [{"branch": 3, "at": "q = (0, 1/13, −1/11)", "equivalent_wavevectors": 2, "frequency_cm-1": 18, "speed_km_per_s": 3.4, "lifetime_ps": 86, "percent_of_heat": 1.3}, {"branch": 3, "at": "q = (0, 0, 1/11)", "equivalent_wavevectors": 2, "frequency_cm-1": 15, "speed_km_per_s": 3.0, "lifetime_ps": 110, "percent_of_heat": 1.2}, {"branch": 3, "at": "q = (1/13, 0, 0)", "equivalent_wavevectors": 2, "frequency_cm-1": 15, "speed_km_per_s": 3.0, "lifetime_ps": 100, "percent_of_heat": 1.2}, {"branch": 3, "at": "q = (0, 1/13, 0)", "equivalent_wavevectors": 2, "frequency_cm-1": 15, "speed_km_per_s": 2.9, "lifetime_ps": 100, "percent_of_heat": 1.1}, {"branch": 1, "at": "q = (0, 1/13, 0)", "equivalent_wavevectors": 2, "frequency_cm-1": 8, "speed_km_per_s": 2.2, "lifetime_ps": 170, "percent_of_heat": 1.1}, {"branch": 2, "at": "q = (0, 1/13, −1/11)", "equivalent_wavevectors": 2, "frequency_cm-1": 12, "speed_km_per_s": 2.1, "lifetime_ps": 170, "percent_of_heat": 1.0}, {"branch": 3, "at": "q = (1/13, −1/13, 0)", "equivalent_wavevectors": 2, "frequency_cm-1": 19, "speed_km_per_s": 3.0, "lifetime_ps": 96, "percent_of_heat": 1.0}, {"branch": 3, "at": "q = (1/13, 0, −1/11)", "equivalent_wavevectors": 2, "frequency_cm-1": 18, "speed_km_per_s": 3.4, "lifetime_ps": 63, "percent_of_heat": 1.0}], "heat_capacity_weighted_anharmonic_linewidth_percent_of_frequency": 1.2, "cubic_forces_at_classical_thermal_displacements_percent_of_harmonic": 21, "four_phonon_percent_of_heat_carrying_phonons_scattering": 11, "tunnelling_percent_of_conductivity": 2}, "ground_state": {"method": "r²SCAN+rVV10", "program": "dft", "energy_above_hull_meV_per_atom": 36, "magnetic_order": "antiferromagnetic"}, "notes_on_the_results": {"notes": ["The direction of the lowest principal value lies 33° from a.", "The conductivity would be 14% higher without four-phonon scattering, and 1% lower in the relaxation-time approximation.", "Our own correction for the longest sound waves, which phono3py's mesh samples poorly, gives 10% of the conductivity.", "By the fitted force constants, the lowest optical mode at Γ is 60 cm⁻¹, with 40% of its kinetic energy on In (25% on In1 and 15% on In2), 28% on Se (11% on Se1) and 25% on Te; and the lowest mode of the waves that double the cell, at q = (1/2, 1/2, 0), is 29 cm⁻¹, with 42% of its kinetic energy on In (27% on In2 and 16% on In1), 26% on Se (15% on Se2) and 25% on Te. Under 40 cm⁻¹ the fit can be off by tens of cm⁻¹, and can hide a weak instability. A mode can be low because its atoms are heavy, so these shares needn't show which atom is held most loosely.", "A separate calculation of its harmonic spectrum, by frozen waves, found no imaginary mode at its own wavevectors."]}, "run_times": {"this_property": ["Drawing of randomly displaced supercells: 2 s on 4 vCPUs (AMD EPYC).", "r²SCAN+rVV10 single point, 146 runs (spin-polarised): from 29 s (42 atoms, 6 k-points) to 8.8 min (70 atoms, 12 k-points) on 16 vCPUs, summing to 4.3 h.", "PBEsol+U single point, 4 runs (14 atoms, spin-polarised): from 16 s (18 k-points, light settings) to 43 s (32 k-points) on 4 vCPUs (AMD EPYC), summing to 97 s.", "PBEsol+U single point (14 atoms, 120 k-points, spin-polarised): 53 s on 16 vCPUs (Intel Xeon).", "PBEsol+U search for the lowest filling of the orbitals, 2 runs (14 atoms, 8 k-points, spin-polarised, light settings): 24 to 28 s each on 4 vCPUs (AMD EPYC).", "PBEsol+U relaxation (14 atoms, 32 k-points, spin-polarised, 6 steps): 26 s on 16 vCPUs (AMD EPYC).", "PBEsol+U single point with band energies, 2 runs (14 atoms, 120 k-points, spin-polarised): 28 s (bands at 7 k-points) and 65 s (bands at 113 k-points) on 16 vCPUs (AMD EPYC).", "PBEsol+U DFPT permittivity and Born charges with their ground state (14 atoms, 72 k-points, 576-point k-mesh for the field's response in a reduced basis, spin-polarised): 12 min on 32 vCPUs (Intel Xeon).", "phono3py and FourPhonon, phonon Boltzmann transport with three-phonon scattering and randomly sampled four-phonon processes, after a fit of force constants to given forces (7 atoms, 1,859 three-phonon q-points): 13 min on 16 vCPUs (AMD EPYC).", "Together these used 80 vCPU-hours."]}}